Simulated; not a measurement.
{"material": "amorphous SiO₂/largely crystalline HfO₂ with an oxide layer of 75% Li and 25% W", "family": "dipole layers between amorphous silica and largely crystalline hafnia", "design": {"dopant": "Li", "codopant": "W", "share": 25}, "added_cations_1e14_per_cm2": {"Li": 5.44, "W": 1.81}, "method": "Learned potentials made this structure. NEP89 quenched the two films, and PET-MAD relaxed them, and then, with every mass set to 25 u, melted the middle of the stack at 5000 K, held it at 3200 K for 4.5 ps, cooled it to 1400 K in 9 ps and then to 100 K, and relaxed it. r²SCAN at 500 eV (PAW, Γ point, dipole correction) then relaxed it for up to 12 steps, towards 0.12 eV/Å. Atoms tagged 0 stayed where the potentials put them, and those tagged 2 moved as one body. The undoped stacks' and crystalline oxides' values were calculated beforehand in the DFT code, with the same PAW files. A threshold shift is the vacuum step of a blank, which is the same stack with a layer of HfO₂, less this stack's.", "check_against_measurements": "This method missed its check: for six elements, differences between mean shifts were 0.32 V off, where 0.25 was allowed and predicting no change gives 0.44. That supports a large change's direction, and not its size. The other quantities are unchecked. No measured shift was compared for Li. No measured shift was compared for W.", "limits": "There is no silicon channel, gate metal or fixed charge, and the layer was put at the interface by hand. The potentials have no explicit long-range electrostatics. PET-MAD's energies favour large dipoles more than r²SCAN's do, so it probably exaggerates differences between layers. The slab's free faces can set its gap. The melt's height is fixed by an assumed volume for each oxide, which the added thickness mostly repeats.", "note": "This is one small glass. Its step scatters from glass to glass by 0.6 to 1.2 V, depending on the layer, so only the mean of many is a prediction. A state's shares are as the DFT code divides it among the atoms, and another division would give other shares.", "zero_of_the_shifts": "The blank only adds HfO₂ to HfO₂, which should shift nothing, yet its vacuum step lies 0.26 ± 0.05 V from that of the stack with no layer, for an unknown cause. So the zero of these shifts is unsure by about that much, and those from the blank were mostly more negative than the measured ones.", "threshold_shift_of_all_cells_V": {"mean": -0.741, "standard_error": 0.079, "cells": 127, "mean_from_the_stack_with_no_layer": -0.474}, "r2SCAN": {"vacuum_step_hafnia_less_silica_eV": -1.102, "slab_gap_eV": 2.606, "highest_filled_state_shares": {"O": 0.94, "Si": 0.03, "Hf": 0.0, "Li": 0.03, "W": 0.0}, "lowest_empty_state_shares": {"O": 0.38, "Si": 0.01, "Hf": 0.06, "Li": 0.01, "W": 0.54}, "threshold_shift_V": -0.752, "largest_force_left_eV_per_angstrom": 0.098, "dopants": {"Li": {"effective_coordination_number": 3.08, "oxygen_bond_angstrom": 2.01, "share_of_its_oxygens_on_Si": 0.82, "share_of_its_oxygens_on_Hf": 0.41}, "W": {"effective_coordination_number": 4.81, "oxygen_bond_angstrom": 1.853, "share_of_its_oxygens_on_Si": 0.3, "share_of_its_oxygens_on_Hf": 0.7}}, "Si_O_Si_bridges": 41, "oxygens_on_one_Si": 14, "O_O_bonds": 0}, "structure_from_the_learned_potentials": {"cell_angstrom": [10.5, 10.5, 28.0], "elements": "O O O O O O O O O O Si O O Si O Si O Si Si Si O O Si O Si Si O O O O O O O O O Si Si Si Si O O O O Si Si Si Si O O O O O O Si O Si Si Si O Si Si O O O Si O O O O O O O Hf O O Hf O O O Hf Hf O Hf O Hf Hf Hf Hf O Hf O O Hf O O O Hf Hf Hf O O O O O O O O O O O O Hf Hf O Hf Hf O O O Hf O O Hf O O O O O Hf O O O O O O Hf O O Hf O O O O Hf O O Li O O O O Li O Li O Li Li Li W W O", "tags": "00000010100110011001011100111000000101111111001101010010101110101011111111121122221111221121212211222221111222121122121111112121212212212211222211111111111111111", "positions_angstrom": [[5.554, 1.892, 6.139], [6.562, 4.452, 5.63], [10.26, 9.547, 7.576], [0.335, 1.472, 8.695], [4.855, 10.169, 7.503], [3.696, 0.195, 5.162], [5.641, 3.729, 11.422], [0.95, 10.071, 5.249], [0.778, 3.797, 14.926], [6.982, 8.707, 7.604], [5.445, 3.518, 6.433], [4.36, 4.969, 14.764], [2.674, 1.744, 9.746], [2.313, 3.588, 6.066], [0.058, 5.784, 7.842], [3.582, 6.898, 9.402], [8.305, 3.366, 15.399], [0.138, 5.9, 6.227], [1.889, 1.726, 8.298], [5.412, 5.997, 14.093], [4.656, 7.613, 8.408], [2.9, 7.999, 10.38], [1.614, 2.75, 15.837], [7.912, 3.578, 9.371], [2.177, 0.62, 5.623], [10.296, 10.442, 8.905], [3.772, 2.181, 12.206], [10.244, 8.372, 16.927], [6.099, 1.146, 11.339], [8.821, 9.131, 5.546], [3.919, 3.954, 5.975], [5.776, 3.847, 8.023], [0.394, 7.495, 5.877], [2.238, 0.575, 7.231], [6.264, 9.827, 5.363], [5.438, 10.118, 11.244], [7.304, 8.705, 5.991], [2.893, 1.167, 11.252], [0.884, 6.04, 9.162], [2.339, 1.637, 14.818], [9.036, 0.227, 9.831], [6.52, 5.741, 10.036], [4.043, 5.658, 10.328], [1.239, 9.966, 13.069], [7.601, 5.665, 6.073], [6.919, 4.729, 8.827], [1.363, 8.479, 10.554], [3.828, 10.356, 11.171], [7.612, 5.646, 7.695], [2.374, 6.246, 8.553], [9.173, 5.46, 5.626], [0.377, 7.35, 9.956], [2.057, 3.175, 7.614], [10.387, 9.056, 6.033], [1.084, 9.827, 9.74], [5.102, 0.3, 6.019], [5.405, 5.288, 11.105], [5.566, 8.991, 8.369], [10.215, 2.958, 11.552], [0.94, 5.109, 14.001], [5.436, 2.354, 12.233], [7.103, 7.134, 5.536], [5.415, 6.096, 12.484], [1.957, 2.213, 5.2], [0.419, 4.335, 11.78], [1.336, 4.87, 5.716], [5.906, 9.491, 9.844], [10.127, 5.322, 12.967], [1.513, 0.756, 12.063], [0.665, 4.851, 10.237], [0.044, 10.142, 14.107], [5.845, 9.203, 12.465], [3.109, 0.857, 18.819], [9.196, 5.884, 16.069], [6.016, 3.441, 16.482], [1.387, 7.225, 21.305], [3.043, 9.002, 16.407], [8.412, 2.36, 19.132], [8.387, 5.86, 22.781], [10.137, 4.56, 22.41], [4.89, 1.976, 21.308], [4.89, 5.857, 22.777], [10.296, 2.922, 18.492], [8.224, 8.13, 14.33], [9.134, 9.639, 15.434], [7.114, 1.672, 15.445], [6.635, 9.809, 22.407], [6.64, 4.564, 22.408], [8.557, 9.932, 18.779], [6.649, 9.893, 18.244], [6.636, 8.337, 21.015], [6.975, 5.535, 14.411], [1.386, 1.975, 21.309], [4.947, 7.28, 19.103], [1.386, 8.665, 22.83], [8.385, 0.607, 22.784], [6.659, 6.202, 18.746], [10.266, 9.019, 18.867], [10.135, 9.811, 22.408], [3.138, 3.086, 21.024], [10.138, 3.087, 21.022], [8.384, 8.666, 22.827], [4.891, 3.417, 22.834], [2.934, 6.454, 17.157], [6.454, 1.148, 17.376], [5.246, 4.556, 18.678], [0.272, 4.742, 17.963], [4.884, 0.607, 22.78], [10.137, 8.336, 21.018], [3.137, 8.338, 21.018], [1.72, 9.787, 18.73], [8.387, 7.225, 21.303], [4.323, 4.834, 16.867], [8.778, 0.853, 16.256], [4.886, 7.225, 21.303], [3.138, 4.56, 22.41], [1.446, 2.055, 19.242], [1.388, 5.856, 22.778], [7.566, 0.131, 14.243], [6.471, 2.892, 18.492], [2.824, 3.583, 16.564], [3.431, 1.088, 16.891], [0.692, 6.402, 17.049], [1.217, 7.339, 18.939], [8.388, 3.418, 22.834], [1.824, 4.572, 12.694], [10.134, 5.808, 20.822], [6.936, 9.079, 16.52], [8.387, 1.974, 21.31], [4.49, 9.755, 18.626], [1.387, 3.414, 22.838], [3.13, 0.559, 20.823], [4.803, 1.962, 19.234], [3.137, 5.81, 20.824], [10.133, 0.558, 20.825], [3.179, 8.16, 18.416], [4.887, 8.665, 22.831], [6.634, 0.559, 20.824], [6.431, 8.937, 14.345], [6.184, 6.065, 16.74], [1.384, 0.606, 22.782], [6.639, 5.809, 20.82], [6.64, 3.087, 21.021], [3.136, 9.812, 22.408], [7.833, 4.585, 17.977], [2.612, 9.698, 13.904], [9.702, 3.312, 9.639], [5.011, 7.465, 14.632], [0.548, 2.115, 16.846], [5.038, 0.05, 15.007], [1.01, 8.678, 12.118], [3.102, 7.326, 15.217], [8.29, 7.273, 19.157], [7.637, 1.672, 9.775], [5.87, 2.416, 13.77], [3.838, 3.173, 14.081], [10.016, 1.181, 11.339], [8.691, 6.461, 13.644], [7.702, 4.918, 16.084], [3.336, 0.029, 15.436], [1.29, 6.337, 14.992]]}, "structure_after_r2SCAN": {"cell_angstrom": [10.5, 10.5, 28.0], "elements": "O O O O O O O O O O Si O O Si O Si O Si Si Si O O Si O Si Si O O O O O O O O O Si Si Si Si O O O O Si Si Si Si O O O O O O Si O Si Si Si O Si Si O O O Si O O O O O O O Hf O O Hf O O O Hf Hf O Hf O Hf Hf Hf Hf O Hf O O Hf O O O Hf Hf Hf O O O O O O O O O O O O Hf Hf O Hf Hf O O O Hf O O Hf O O O O O Hf O O O O O O Hf O O Hf O O O O Hf O O Li O O O O Li O Li O Li Li Li W W O", "tags": "00000010100110011001011100111000000101111111001101010010101110101011111111121122221111221121212211222221111222121122121111112121212212212211222211111111111111111", "positions_angstrom": [[5.554, 1.892, 6.139], [6.562, 4.452, 5.63], [10.26, 9.547, 7.576], [0.335, 1.472, 8.695], [4.855, 10.169, 7.503], [3.696, 0.195, 5.162], [5.639, 3.764, 11.387], [0.95, 10.071, 5.249], [0.766, 3.876, 14.883], [6.982, 8.707, 7.604], [5.445, 3.518, 6.433], [4.368, 5.046, 14.712], [2.693, 1.76, 9.724], [2.313, 3.588, 6.066], [0.058, 5.784, 7.842], [3.574, 6.907, 9.39], [8.322, 3.452, 15.332], [0.138, 5.9, 6.227], [1.889, 1.726, 8.298], [5.419, 6.068, 14.038], [4.656, 7.613, 8.408], [2.902, 7.997, 10.386], [1.622, 2.836, 15.783], [7.915, 3.59, 9.381], [2.177, 0.62, 5.623], [10.296, 10.442, 8.905], [3.774, 2.211, 12.171], [10.26, 8.472, 16.869], [6.093, 1.184, 11.303], [8.821, 9.131, 5.546], [3.919, 3.954, 5.975], [5.776, 3.847, 8.023], [0.394, 7.495, 5.877], [2.238, 0.575, 7.231], [6.264, 9.827, 5.363], [5.447, 10.152, 11.221], [7.304, 8.705, 5.991], [2.906, 1.187, 11.225], [0.893, 6.053, 9.149], [2.332, 1.716, 14.768], [9.041, 0.239, 9.837], [6.512, 5.765, 10.011], [4.027, 5.65, 10.292], [1.262, 10.015, 13.038], [7.601, 5.665, 6.073], [6.919, 4.729, 8.827], [1.368, 8.484, 10.551], [3.835, 10.372, 11.157], [7.612, 5.646, 7.695], [2.369, 6.282, 8.522], [9.173, 5.46, 5.626], [0.385, 7.348, 9.966], [2.057, 3.175, 7.614], [10.387, 9.056, 6.033], [1.091, 9.824, 9.726], [5.102, 0.3, 6.019], [5.392, 5.315, 11.073], [5.566, 8.991, 8.369], [10.21, 2.993, 11.54], [0.959, 5.177, 13.953], [5.435, 2.394, 12.199], [7.103, 7.134, 5.536], [5.396, 6.154, 12.432], [1.957, 2.213, 5.2], [0.44, 4.359, 11.754], [1.336, 4.87, 5.716], [5.92, 9.508, 9.832], [10.159, 5.388, 12.909], [1.519, 0.788, 12.019], [0.702, 4.848, 10.209], [0.068, 10.202, 14.07], [5.878, 9.245, 12.437], [3.122, 0.978, 18.749], [9.215, 5.978, 15.991], [6.043, 3.538, 16.43], [1.411, 7.358, 21.238], [3.059, 9.11, 16.372], [8.431, 2.485, 19.076], [8.41, 5.992, 22.714], [10.161, 4.693, 22.342], [4.913, 2.109, 21.241], [4.913, 5.99, 22.71], [10.318, 3.04, 18.434], [8.244, 8.2, 14.284], [9.147, 9.719, 15.385], [7.133, 1.75, 15.401], [6.659, 9.942, 22.34], [6.663, 4.696, 22.341], [8.582, 10.052, 18.723], [6.665, 9.977, 18.21], [6.659, 8.469, 20.948], [6.981, 5.6, 14.343], [1.41, 2.107, 21.242], [4.989, 7.41, 19.039], [1.409, 8.798, 22.763], [8.409, 0.74, 22.717], [6.681, 6.314, 18.671], [10.279, 9.127, 18.808], [10.159, 9.944, 22.341], [3.162, 3.219, 20.956], [10.161, 3.219, 20.954], [8.408, 8.799, 22.76], [4.914, 3.549, 22.767], [2.978, 6.57, 17.105], [6.494, 1.242, 17.346], [5.273, 4.67, 18.617], [0.325, 4.844, 17.886], [4.907, 0.74, 22.713], [10.161, 8.469, 20.951], [3.161, 8.47, 20.951], [1.728, 9.911, 18.686], [8.41, 7.357, 21.235], [4.334, 4.927, 16.81], [8.808, 0.95, 16.192], [4.91, 7.358, 21.236], [3.162, 4.693, 22.343], [1.48, 2.206, 19.183], [1.411, 5.988, 22.711], [7.583, 0.201, 14.211], [6.492, 2.994, 18.436], [2.83, 3.688, 16.487], [3.47, 1.21, 16.823], [0.721, 6.507, 16.984], [1.236, 7.447, 18.872], [8.412, 3.55, 22.767], [1.847, 4.601, 12.663], [10.158, 5.94, 20.755], [6.952, 9.175, 16.488], [8.411, 2.107, 21.242], [4.494, 9.874, 18.579], [1.41, 3.547, 22.77], [3.153, 0.691, 20.756], [4.818, 2.08, 19.173], [3.161, 5.942, 20.756], [10.156, 0.691, 20.757], [3.201, 8.27, 18.372], [4.91, 8.798, 22.764], [6.658, 0.692, 20.756], [6.459, 9.003, 14.316], [6.206, 6.16, 16.672], [1.408, 0.739, 22.715], [6.662, 5.941, 20.753], [6.663, 3.22, 20.953], [3.159, 9.945, 22.341], [7.867, 4.697, 17.912], [2.636, 9.77, 13.873], [9.709, 3.329, 9.632], [5.034, 7.538, 14.582], [0.571, 2.199, 16.807], [5.065, 0.129, 14.973], [1.026, 8.709, 12.113], [3.127, 7.432, 15.152], [8.303, 7.407, 19.092], [7.652, 1.685, 9.778], [5.86, 2.475, 13.733], [3.808, 3.268, 14.011], [10.007, 1.206, 11.349], [8.697, 6.543, 13.55], [7.721, 5.006, 16.017], [3.358, 0.127, 15.393], [1.332, 6.41, 14.931]]}, "run_times": ["melt and quench of 2 cells with the learned potential PET-MAD, 64 runs (161 atoms): 2,930 to 5,419 s each on 4 vCPUs (AMD EPYC, Intel Xeon).", "r²SCAN relaxation, 127 runs (161 atoms): 95 to 744 s each on 16 vCPUs (AMD EPYC, Intel Xeon).", "HSE06 single point, 4 runs (161 atoms): 447 to 603 s each on 16 vCPUs (AMD EPYC, Intel Xeon)."]}